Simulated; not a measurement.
{"formula": "Sr2SiO4", "space_group": "P2_1/c", "property": "point defect", "of": {"defect": "Li on Sr's site", "site": ["Sr", "4e", 0.3135, 0.1579, 0.0767]}, "method": {"name": "HSE06 supercell at one k-point, with the atoms relaxed from where r²SCAN left them after a search in PBEsol, and corrected for its size, with r²SCAN's changes of energy in a larger supercell of 252 atoms", "program": "VASP 6.6.1, with our DFT code for the band gap and the permittivities, and pydefect 0.10.1 for the correction", "known_error": "Only two deep acceptors' levels were checked, which were 0.06 and 0.13 eV deeper than measured; it binds localised holes less deeply than our study in r²SCAN, by up to 2 eV in the widest gaps; those tests had no larger supercell and no relaxation in the hybrid."}, "notes": ["This Li has no valence electron left to give once the defect's charge is −1, so at +1 the further holes are on the host's atoms. Only the nearest neighbours are listed, so longer bonds may be left out. An element's sites are numbered in the order in which the structure lists them.", "The remaining notes are on the crystal's structure and ground state.", "The gap in r²SCAN is typically 20 to 30% too narrow, by our tests."], "caution": "Some of these results are doubtful; see the notes after them.", "values": {"host_band_gap_eV": 6.34, "stable_charges": [1, 0, -1], "further_charges_may_be_stable": true, "transition_levels": [{"charges": "+1/0", "above_valence_band_eV": 0.78, "below_conduction_band_eV": 5.56}, {"charges": "0/-1", "above_valence_band_eV": 0.81, "below_conduction_band_eV": 5.53}], "capture_of_a_carrier": {"charge_before": 0, "captures": "electron", "zero_phonon_line_eV": 5.53, "relaxation_energy_eV": 1.53, "mean_phonon_energy_meV": 65, "huang_rhys_factor": 23.7, "classical_barrier_to_nonradiative_capture_eV": 2.62, "emission_peak_if_radiative_eV": 4.0, "emission_width_at_300_K_eV": 0.8}}, "structure": {"cell": {"a": 5.672, "b": 7.089, "c": 11.007, "beta": 117.84}, "sites": [["Sr", "4e", 0.0296, 0.0004, 0.3026], ["Sr", "4e", 0.3135, 0.1579, 0.0767], ["Si", "4e", 0.3394, 0.7212, 0.0812], ["O", "4e", 0.155, 0.6773, 0.6411], ["O", "4e", 0.2428, 0.6817, 0.4291], ["O", "4e", 0.2908, 0.0042, 0.5699], ["O", "4e", 0.3459, 0.2307, 0.8222]], "relaxed_in": "r²SCAN", "starting_structure": "a calculated one from the Materials Project"}, "ground_state": {"method": "r²SCAN", "program": "our DFT code", "energy_above_hull_meV_per_atom": 0, "magnetic_order": "none"}, "notes_on_the_results": {"notes": ["Charges from +1 to −1 were calculated, in a supercell of 112 atoms whose images lie 12.1 Å apart. There, at one mean-value k-point, away from Γ, VASP relaxed 82 defect structures with PBEsol, and then, with r²SCAN, the best at each charge that the defect held. A relaxation stops, often at its first step in the second functional, once it is predicted to gain under 4 meV more in the first or 8 meV in the second, and that gain is counted. One that runs out of steps may have up to 50 meV left. The size correction (after Kumagai and Oba) uses a static permittivity of 9.8 to 14.8 by axis. Each of two sites of Sr had its own search through the charges. The numbers here are for the site Sr2, on which the defect costs least in r²SCAN, to within 0.05 eV, at a charge of 0.", "VASP then relaxed the perfect cell and four of the defect's structures in HSE06, on the same lattice. The perfect cell's atoms moved by up to 0.02 Å, which gained 0.04 eV, and the defect's structures were given the same moves beforehand. The valence-band top is the perfect cell's highest level, moved by r²SCAN's step from its k-point to the true top, and the gap of 6.3 eV is HSE06's by our DFT code.", "With r²SCAN, VASP also relaxed the states that are stable or nearly so in a larger supercell, of 252 atoms whose images lie 15.3 Å apart, and corrected them likewise. That changed their energies by +0.01 eV at +1, +0.04 eV at 0 and +0.01 eV at −1. HSE06 wasn't run in that cell, and its energies at those charges are given the same changes.", "As the Fermi level rises through the gap, the defect's charge goes from +1 to 0, then −1. (+1/0) lies 0.78 eV above the valence-band top and 5.56 eV below the conduction-band bottom. (0/−1) lies 0.81 eV above the valence-band top and 5.53 eV below the conduction-band bottom.", "Counting from the valence-band top, the study from r²SCAN's energies, in the same gap, has (0/−1) at 1.46 eV. That study's energy at a charge of 0 isn't plain r²SCAN's, whose self-interaction tends to spread a carrier. The trapped hole's energy is taken from its orbital, as calculated in the same structure without that carrier.", "At a charge of −1, it has 4 O at 1.82 to 2.65 Å, where Sr had 6 O at 2.39 to 2.83 Å (of which 3 O are now 3.95 to 4.01 Å away), and lies 1.3 Å off the site. At a charge of 0, with one unpaired electron and 87% of the atoms' spin on two O, it has 4 O at 1.81 to 2.67 Å, where Sr had 6 O at 2.39 to 2.83 Å (of which 3 O are now 3.93 to 4.00 Å away), and lies 1.3 Å off the site. At a charge of +1, it has 4 O at 2.04 to 2.17 Å, where Sr had 6 O at 2.39 to 2.83 Å (of which 3 O are now 2.99 to 4.20 Å away), and lies 1.1 Å off the site, and 2 O atoms have moved 0.7 to 0.8 Å off their sites, and two O have formed a bond of 1.48 Å.", "The defect's own relaxation in HSE06 gained 0.05 eV at +1, 0.02 eV at 0 and 0.02 eV at −1. With self-interaction taken out, the study in r²SCAN traps a hole 1.46 eV from the valence-band top, at a charge of 0. Methods can differ by half an eV or more on such a carrier, even on one structure.", "At a charge of 0 the defect can capture an electron from the conduction-band bottom, which frees 5.53 eV. The atoms then move, by 3.5 amu^½ Å in mass-weighted distance, and give 1.53 eV to phonons, so the emission peaks at 4.00 eV. Of that relaxation, 0.32 eV is the correction for the cell's size, mostly for the ions' polarisation beyond it. The motion and its forces are only those within the cell. By the forces that set off that motion, the phonons' mean energy is 65 meV, and so the Huang–Rhys factor is 24. That makes the band 0.74 eV wide at half its height in the cold, and 0.80 eV at 300 K. The two states' parabolas cross 2.6 eV up, which is the classical barrier to capture without light. Any error in HSE06's gap passes into these energies. Stiff modes rule the phonons' mean energy, so the Huang–Rhys factor is a lower bound. In our one test, HSE06 put the emission of C in GaN 0.6 eV too low.", "The levels on the other site are only for information, and are from r²SCAN's energies in the first supercell, counted from HSE06's valence-band top. On Sr1 it costs 0.63 eV more in mid-gap, and has (+3/+1) at 0.19 eV; (+1/0) at 0.79 eV; (0/−1) at 1.07 eV.", "No starting structure put a second hole into the first one's distortion, so a state with two may lie lower than any here, which would deepen its level or add one.", "The charge 0 is stable by only 0.02 eV, which is within this method's error, so it may not be stable at all. In the study in r²SCAN, the last hole at a charge of +1 is bound hardly more deeply, if at all, than one that traps itself in the perfect crystal, which gains 1.06 eV with its self-interaction avoided. So it may belong or pass to the host, and that charge may not be stable. HSE06 often makes so wide a gap too narrow, by a few tenths of an eV or, in the widest, by over 2 eV, so levels may lie further from one edge or both than is given, and one just inside the true gap may be missed."]}, "run_times": {"this_property": ["Our DFT code, r²SCAN single point (28 atoms, 24 k-points): 17 s on 4 vCPUs (AMD EPYC).", "Our DFT code, HSE06 single point with band energies (28 atoms, 18 k-points, bands at 6 k-points): 2.5 min on 16 vCPUs (AMD EPYC).", "Our DFT code, r²SCAN single point with band energies (28 atoms, 48 k-points, bands at 4 k-points): 12 s on 16 vCPUs (AMD EPYC).", "Our DFT code, r²SCAN DFPT Γ-point phonons, permittivity and Born charges with their ground state (28 atoms, 24 k-points, further k-points of its own for the field's response): 69 s on 16 vCPUs (AMD EPYC).", "pydefect, finite-size charge corrections, 97 runs: 2 to 5 s each on 4 vCPUs, summing to 3.9 min.", "Its runs, timed or not, include those on the perfect crystal, and the semilocal search for the defect's structures."]}}